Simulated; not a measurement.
{"formula": "C12H20MgN2", "space_group": "P-1", "property": "spin–orbit splittings at the band edges", "method": {"name": "r²SCAN with spin–orbit coupling", "program": "dft", "known_error": "In our tests on 11 semiconductors with no atom heavier than tellurium, r²SCAN's split-off energies were typically 5% under the measured ones (in Carrier and Wei, arXiv:cond-mat/0403409), while its gaps are usually too narrow, and its spin splittings have had only one test against measurement (Sakano et al., arXiv:1205.3005)."}, "notes": ["The bands, and so the gap, were made self-consistent with spin–orbit coupling, with no atom moved.", "The crystal has an inversion, which with time reversal keeps every level twofold, so no band's spins are split.", "Coordinates of k are in the reciprocal axes of the conventional cell."], "caution": "The crystal's structure or ground state is in some doubt; see the notes after the results.", "structure": {"cell": {"a": 8.403, "b": 8.74, "c": 9.28, "alpha": 88.78, "beta": 83.84, "gamma": 64.6}, "sites": [["N", "2i", 0.1282, 0.0398, 0.0919], ["N", "2i", 0.3239, 0.838, 0.8461], ["H", "2i", 0.0184, 0.7936, 0.453], ["H", "2i", 0.0412, 0.7609, 0.7587], ["H", "2i", 0.0776, 0.5817, 0.0206], ["H", "2i", 0.0811, 0.4744, 0.6676], ["H", "2i", 0.1628, 0.5784, 0.412], ["H", "2i", 0.1827, 0.4495, 0.1606], ["H", "2i", 0.215, 0.7414, 0.3357], ["H", "2i", 0.2081, 0.357, 0.8055], ["H", "2i", 0.2371, 0.2622, 0.6321], ["H", "2i", 0.2554, 0.602, 0.0908], ["H", "2i", 0.2431, 0.1539, 0.3878], ["H", "2i", 0.2478, 0.8713, 0.567], ["H", "2i", 0.284, 0.5905, 0.6821], ["H", "2i", 0.4047, 0.9517, 0.5905], ["H", "2i", 0.4365, 0.5025, 0.8124], ["H", "2i", 0.4267, 0.2991, 0.2669], ["H", "2i", 0.4685, 0.762, 0.4881], ["H", "2i", 0.5137, 0.8955, 0.2304], ["H", "2i", 0.4594, 0.2566, 0.0346], ["H", "2i", 0.513, 0.4857, 0.626], ["Mg", "2i", 0.0766, 0.0531, 0.8676], ["C", "2i", 0.007, 0.709, 0.2355], ["C", "2i", 0.0904, 0.1396, 0.2142], ["C", "2i", 0.1056, 0.7063, 0.3652], ["C", "2i", 0.137, 0.5802, 0.1205], ["C", "2i", 0.1379, 0.3474, 0.7156], ["C", "2i", 0.2384, 0.0949, 0.2884], ["C", "2i", 0.3076, 0.9301, 0.0883], ["C", "2i", 0.3774, 0.9612, 0.2081], ["C", "2i", 0.3861, 0.8358, 0.5837], ["C", "2i", 0.3999, 0.8272, 0.9627], ["C", "2i", 0.4147, 0.5687, 0.7101], ["C", "2i", 0.4345, 0.7334, 0.7198]], "relaxed_in": "r²SCAN+rVV10", "starting_structure": "a measured one from the Crystallography Open Database"}, "values": {"r²SCAN_gap_without_the_coupling_eV": 1.74, "r²SCAN_gap_with_the_coupling_eV": 1.74, "valence_top_at": "zone-boundary point k = (0.5, 0.5, 0.5)", "conduction_bottom_at": "zone-boundary point k = (0, 0.5, −0.5)", "valence_spin_splitting_meV": 0, "valence_spin_splitting_coefficient_α_eV_Å": 0, "conduction_spin_splitting_meV": 0, "conduction_spin_splitting_coefficient_α_eV_Å": 0}, "ground_state": {"method": "r²SCAN+rVV10", "program": "dft", "energy_above_hull_meV_per_atom": 148, "magnetic_order": "none"}, "notes_on_the_results": {"notes": ["Without the coupling, neither edge is a threefold level that lies clear of the other bands, so no split-off energy is given.", "The remaining notes are on the crystal's structure and ground state.", "Its volume ends 6% smaller than in the measured structure from which it began. The calculation leaves out thermal and zero-point expansion.", "In our tests on crystals of molecules, so narrow a gap in r²SCAN+rVV10 was typically 25 to 40% narrower than HSE06's, which may itself be too narrow."]}, "run_times": {"this_property": ["r²SCAN single point, 2 runs (70 atoms): 12 s (64 k-points) and 32 s (3×3×3 k-mesh) on 16 vCPUs.", "r²SCAN single point with band energies, 3 runs (70 atoms, 3×3×3 k-mesh): from 28 s (bands at 106 k-points) to 32 s (bands at 46 k-points) on 16 vCPUs, summing to 89 s.", "r²SCAN+SOC single point with band energies (70 atoms, 3×3×3 k-mesh, with a search for the band edges over many further k-points): 57 s on 16 vCPUs (Intel Xeon).", "Together these used 51 vCPU-minutes."]}}